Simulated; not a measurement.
{"formula": "Na3LaP2", "space_group": "P-3m1", "property": "band gap", "method": {"name": "HSE06, without phonons or spin–orbit coupling, but for the values that name the coupling", "program": "dft", "known_error": "In our tests on 150 semiconductors to which it gave 1 to 4 eV, HSE06 missed the measured gap by 0.3 eV on average, and was up to about 1 eV too narrow in ionic ones."}, "notes": ["HSE06's band edges were sought on its k-mesh, at points where the ground state's bands lie at or near their edges, and where its own levels pointed to a narrower gap. So a place that symmetry doesn't fix is usually taken from those bands, and is only rough.", "Coordinates of k are in the reciprocal axes of the conventional cell."], "structure": {"cell": {"a": 4.615, "c": 7.306}, "sites": [["Na", "1a", 0, 0, 0], ["Na", "2d", "1/3", "2/3", 0.1613], ["La", "1b", 0, 0, 0.5], ["P", "2d", "1/3", "2/3", 0.7299]], "relaxed_in": "r²SCAN", "starting_structure": "a calculated one from the Alexandria database"}, "values": {"band_gap_eV": 1.62, "gap_type": "indirect", "valence_top_at": "near k = (0.06, 0.06, 0)", "conduction_bottom_at": "M", "least_direct_gap_eV": 2.18, "least_direct_gap_at": "L", "band_gap_with_spin_orbit_eV": 1.61}, "ground_state": {"method": "r²SCAN", "program": "dft", "energy_above_hull_meV_per_atom": 60, "band_gap_eV": 1.43, "magnetic_order": "none"}, "notes_on_the_results": {"notes": ["The gap with spin–orbit coupling is HSE06's, less the 0.01 eV that the coupling takes from the gap in r²SCAN on this structure."]}, "run_times": {"this_property": ["HSE06 single point with band energies (6 atoms, 144 k-points, bands at 1 k-point): 15 s on 16 vCPUs (Intel Xeon).", "r²SCAN+SOC single point with band energies (6 atoms, 100 k-points, with a search for the band edges over many further k-points): 5 s on 16 vCPUs (Intel Xeon).", "Together these used 5.3 vCPU-minutes.", "Of these, the runs added for a study of the band edges with spin–orbit coupling (methods run: r²SCAN+SOC) used 80 vCPU-seconds.", "A calculation may also rest on runs that weren't added for it."]}}